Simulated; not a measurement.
{"formula": "ReCl3", "space_group": "R-3m", "property": "relaxed structure and ground state", "method": {"name": "revPBE+D3", "program": "dft", "in_general": "The crystal is relaxed with density functional theory in a plane-wave PAW code, using revPBE+D3, with spin. That is revPBE, a GGA functional, with the D3(BJ) correction for dispersion forces. DFT starts from a learned potential's guess (PET-MAD or PET-OMat) where that lies near the starting structure, and from the starting structure too where the guess goes far. A few collinear magnetic orders are tried wherever a moment survives, and the relaxation keeps the starting symmetry unless such an order lowers it. All this is at 0 K, for perfectly ordered crystals, without zero-point energy, spin–orbit coupling or a Hubbard U."}, "values": {"volume_Å3_per_atom": 25.01, "density_g_per_cm3": 4.86, "formation_energy_eV_per_atom": -0.72, "band_gap_eV": 0.83, "least_direct_gap_eV": 0.88, "magnetic_order": "none"}, "structure": {"cell": {"a": 10.255, "c": 19.774}, "sites": [["Re", "18h", 0.0791, 0.9209, 0.2729], ["Cl", "18h", 0.106, 0.894, 0.161], ["Cl", "18h", 0.1058, 0.8942, 0.391], ["Cl", "18h", 0.1567, 0.8433, 0.724]], "relaxed_in": "revPBE+D3", "starting_structure": "a measured one from the Crystallography Open Database", "before_relaxation": {"space_group": "R-3m", "cell": {"a": 10.33, "c": 20.36}, "sites": [["Re", "18h", 0.0803, 0.9197, 0.2738], ["Cl", "18h", 0.0957, 0.9043, 0.1622], ["Cl", "18h", 0.1041, 0.8959, 0.3898], ["Cl", "18h", 0.1585, 0.8415, 0.7213]]}}, "measured": ["Measured at an unlisted temperature: a = 10.330 Å and c = 20.360 Å (Cotton and Mague, Inorganic Chemistry 3, 1402, 1964; COD 4343759). The relaxed volume is 4.3% smaller. In the measured cell, the relaxed fractional coordinates put every atom within 0.19 Å of its measured place."], "notes_on_the_results": {"notes": ["Relaxed ReCl₃: space group R-3m, 24 atoms in the primitive cell, 25.01 Å³ per atom, 4.86 g/cm³", "Neighbours: Re has 5 Cl at 2.26 to 2.64 Å and 2 Re at 2.43 Å. Cl1 has 1 Re at 2.26 Å. Cl2 has 2 Re at 2.38 and 2.64 Å (103° apart). Cl3 has 2 Re at 2.41 Å (61° apart).", "The strongest bonds, judged by their lengths, form layers, and the shortest contact between those is Cl–Cl at 3.42 Å.", "DFT ends in this structure both from the starting structure and from a learned potential's guess.", "Formation energy: −0.720 eV per atom, from hcp Re (space group P6_3/mmc) and Cl₂ molecules.", "Magnetism: no moments. No lower state came from starting with parallel or opposed spins.", "Band gap (revPBE+D3): 0.83 eV, indirect, from a point near k = (0.36, 0.38, 0.19) to the zone-boundary point k = (0, 0, 1.5). The least direct gap is 0.88 eV, at the zone-boundary point k = (0, 0, 1.5). Here k is in the reciprocal axes of the conventional cell."]}, "run_times": {"this_calculation": ["revPBE+D3 single point, 6 runs (24 atoms): from 7 s (3×3×3 k-mesh, light settings) to 32 s (3×3×3 k-mesh, spin-polarised, light settings) on 4 vCPUs (AMD EPYC), summing to 2.0 min.", "revPBE+D3 relaxation, 3 runs (24 atoms): from 7 s (80 k-points, 2 steps) to 11 s (3×3×3 k-mesh, 8 steps) on 16 vCPUs, summing to 28 s.", "revPBE+D3 relaxation (24 atoms, 3×3×3 k-mesh, 7 steps): 18 s on 4 vCPUs (AMD EPYC).", "revPBE+D3 single point with band energies, 2 runs (24 atoms, 50 k-points, bands at 51 k-points): 12 to 14 s each on 16 vCPUs.", "s-dftd3, D3 dispersion energies at several volumes (24 atoms): 1 s on 4 vCPUs (AMD EPYC).", "Together these used 24 vCPU-minutes."]}}